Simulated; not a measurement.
{"formula": "Na2FeO4", "space_group": "Cmcm", "property": "magnetocrystalline anisotropy and orbital moments", "method": {"name": "r²SCAN with spin–orbit coupling, in the projected form, by second variation", "program": "dft", "known_error": "Our tests hardly cover such a crystal, and so don't give its error. r²SCAN has no unique form for spins that can tilt. On 60 random magnets with small cells, in the DFT code but with older PAW data and coarser k-meshes, the spin–orbit part in its multicollinear form, which we trust less, differed from the projected form's by a median of 21%, and had the other sign for 6. In the projected form, second variation came within 10% of self-consistent runs for 56 of the 58 of those that had both."}, "notes": ["The anisotropy is for 0 K, and includes the dipolar energy. We haven't tested the orbital moments against measurements.", "An element's sites are numbered as they come in the structure.", "The remaining notes are on the crystal's structure and ground state.", "In our tests on oxides, the gap in r²SCAN with a U missed measured ones by 0.5 eV on average, and was about as often too wide as too narrow.", "r²SCAN+U can choose the wrong magnetic order, or give one to a crystal that really has none."], "caution": "Some of these results are doubtful; see the notes after them.", "structure": {"cell": {"a": 5.76, "b": 9.134, "c": 7.121}, "sites": [["Na", "4a", 0, 0, 0], ["Na", "4c", 0, 0.315, 0.25], ["Fe", "4c", 0, 0.6465, 0.25], ["O", "8f", 0, 0.2498, 0.564], ["O", "8g", 0.2325, 0.5408, 0.25]], "relaxed_in": "r²SCAN+U (U = 2.5 eV on Fe)", "starting_structure": "a calculated one from the Materials Project"}, "values": {"anisotropy_constant_MJ_per_m3": 0.0019, "anisotropy_energy_meV_per_magnetic_atom": 0.0011, "easy_axis": "b", "hard_axis": "c", "direction_is_clear_of_the_known_error": false, "orbital_moments_μB": {"spins along b": {"Fe": -0.013, "O1": 0.003, "O2": 0.002}, "spins along a": {"Fe": -0.012, "O1": 0.005, "O2": 0.0}}}, "ground_state": {"method": "r²SCAN+U", "program": "dft", "energy_above_hull_meV_per_atom": 127, "magnetic_order": "antiferromagnetic"}, "notes_on_the_results": {"notes": ["In the calculated order, spins are opposed in all of the Fe–Fe pairs at 4.45 Å and in all at 4.95 Å. The real crystal's pattern can be another.", "These values may be far off, even in sign, since it is an insulator whose Fe has 2 of one spin's d orbitals, and none of the other's, over 80% full.", "Spin–orbit coupling is added to the collinear state by second variation. In r²SCAN the spin moments within atomic spheres are Fe ±1.25, O1 ±0.12, O2 ±0.09 μB. This calculation leaves out the U, so its moments and gap differ from the ground state's. Without spin–orbit coupling, and on a rough k-mesh, the gap is about 1.6 eV.", "The easiest direction comes out as b. Spins along a cost 0.0011 meV per magnetic atom more, and along c, the hardest, 0.0201. The barrier between the first two is K = 0.0019 MJ/m³. K is less than semilocal functionals usually miss by in an insulator, so which direction is easier isn't settled.", "In meV per magnetic atom, the energy along a less that along b is made of −0.0012 from spin–orbit coupling in second variation and +0.0023 from the dipolar fields between the atoms (without a sample's shape). Half the change in each element's spin–orbit energy is Na −0.0001, Fe +0.0002, O −0.0013. That splits what two elements cause together equally between them, and would add up to the first part if second order were exact.", "Orbital moments are means over a site's atoms, projected on orthogonalised (Löwdin) atomic orbitals, in second variation, and positive where parallel to the atom's spin.", "The dipolar part is summed over the spin density of the run without spin–orbit coupling. It leaves out each atom's field on itself, taking an atom to be all the points that lie nearest to it. With touching spheres as the atoms, it would be +0.0018 meV per magnetic atom, in place of +0.0023.", "In its projected form, r²SCAN sees the spin density only along the direction that is being tested, so a tilt of the spins away from that direction has no exchange field.", "The finest k-mesh has 512 points, with a smearing of 0.05 eV. The directions are compared by their free energies at that smearing. The PAW data and the cutoff, of 594 eV, are the defaults of the DFT code."]}, "run_times": {"this_property": ["r²SCAN single point (14 atoms, 64 k-points, spin-polarised): 27 s on 4 vCPUs (Intel Xeon).", "NumPy and SciPy, dipolar sum over the spin density: 15 s on 4 vCPUs (Intel Xeon).", "r²SCAN single point with force-theorem magnetic anisotropy, continued from the converged state, 2 runs (14 atoms, 64 k-points, spin-polarised): 71 s and 3.4 min (512-point k-mesh for the non-self-consistent bands) on 4 vCPUs (Intel Xeon).", "Together these used 21 vCPU-minutes."]}}